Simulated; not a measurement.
{"material": "amorphous SiO₂/largely crystalline HfO₂ with an oxide layer of 75% Lu and 25% Gd", "family": "dipole layers between amorphous silica and largely crystalline hafnia", "design": {"dopant": "Lu", "codopant": "Gd", "share": 25}, "added_cations_1e14_per_cm2": {"Gd": 1.81, "Lu": 5.44}, "method": "Learned potentials made this structure. NEP89 quenched the two films, and PET-MAD relaxed them, and then, with every mass set to 25 u, melted the middle of the stack at 5000 K, held it at 3200 K for 4.5 ps, cooled it to 1400 K in 9 ps and then to 100 K, and relaxed it. r²SCAN in VASP at 420 eV (PAW, Γ point, dipole correction) then relaxed it for up to 12 steps, towards 0.12 eV/Å. Atoms tagged 0 stayed where the potentials put them, and those tagged 2 moved as one body. A threshold shift is the vacuum step of a blank, which is the same stack with a layer of HfO₂, less this stack's. The learned potential is poor for open 4f shells, so it melted Y in place of Gd, and only the DFT relaxation tells the two apart. There Gd is trivalent, with its 4f electrons held in the core, so their levels are left out of the gap. Our DFT code has no PAW file of Eu, Gd or Yb with 4f in the core, so VASP calculated these cells. The undoped ones are our DFT code's.", "check_against_measurements": "This method missed its check: for six elements, differences between mean shifts were 0.32 V off, where 0.25 was allowed and predicting no change gives 0.44. That supports a large change's direction, and not its size. The other quantities are unchecked. Measured with Gd alone, in other stacks: about −0.35 V from a cap of unknown dose, though +0.11 V without the gate's silicon overlayer (Caraveo-Frescas et al., Applied Physics Letters, 2012). No measured shift was compared for Lu.", "limits": "There is no silicon channel, gate metal or fixed charge, and the layer was put at the interface by hand. The potentials have no explicit long-range electrostatics. PET-MAD's energies favour large dipoles more than r²SCAN's do, so it probably exaggerates differences between layers. The slab's free faces can set its gap. The melt's height is fixed by an assumed volume for each oxide, which the added thickness mostly repeats.", "note": "This is one small glass. Its step scatters from glass to glass by 0.6 to 1.2 V, depending on the layer, so only the mean of many is a prediction. A state's shares are of its weight inside VASP's PAW spheres, and another division would give other shares.", "zero_of_the_shifts": "The blank only adds HfO₂ to HfO₂, which should shift nothing, yet its vacuum step lies 0.26 ± 0.05 V from that of the stack with no layer, for an unknown cause. So the zero of these shifts is unsure by about that much, and those from the blank were mostly more negative than the measured ones.", "threshold_shift_of_all_cells_V": {"mean": -0.373, "standard_error": 0.072, "cells": 128, "mean_from_the_stack_with_no_layer": -0.108}, "r2SCAN": {"vacuum_step_hafnia_less_silica_eV": -0.8, "slab_gap_eV": 3.977, "highest_filled_state_shares": {"O": 0.93, "Si": 0.0, "Hf": 0.05, "Lu": 0.02, "Gd": 0.0}, "lowest_empty_state_shares": {"O": 0.2, "Si": 0.03, "Hf": 0.66, "Lu": 0.07, "Gd": 0.05}, "threshold_shift_V": -0.77, "largest_force_left_eV_per_angstrom": 0.325, "dopants": {"Gd": {"effective_coordination_number": 4.87, "oxygen_bond_angstrom": 2.265, "share_of_its_oxygens_on_Si": 0.6, "share_of_its_oxygens_on_Hf": 0.4}, "Lu": {"effective_coordination_number": 4.92, "oxygen_bond_angstrom": 2.171, "share_of_its_oxygens_on_Si": 0.45, "share_of_its_oxygens_on_Hf": 0.62}}, "Si_O_Si_bridges": 40, "oxygens_on_one_Si": 16, "O_O_bonds": 0}, "structure_from_the_learned_potentials": {"cell_angstrom": [10.5, 10.5, 29.0], "elements": "O Si Si O O Si Si O O Si O O O O O O Si Si O O O O O Si O O O O O Si O O Si Si Si O O O O O Si O Si O O Si O Si O O O O O O Si Si Si O Si O Si O O O O O Si Si Si O O O O O O O Hf O O Hf Hf O Hf O Hf O O Hf O O O Hf O O Hf O Hf O O Hf O O O O Hf O O O Hf Hf O O O Hf O Hf O Hf O O O Hf O Hf O Hf O O O Hf O O Hf O O Hf O Hf O O O Hf O O O Lu Lu O Lu Lu O Gd O O O O Lu O O Lu O O O Gd", "tags": "01110110100100100000110011110000010110001101001101000110001101001101100012212112121121211212222111121122221221122221211121122112121112212211212211111111111111111111", "positions_angstrom": [[3.617, 1.126, 7.363], [8.738, 8.099, 12.31], [8.056, 2.506, 13.826], [8.047, 0.958, 10.2], [2.63, 7.328, 5.537], [0.808, 7.659, 13.503], [1.559, 1.307, 10.9], [6.095, 4.151, 5.774], [1.073, 8.102, 15.03], [1.507, 3.139, 6.16], [9.418, 0.23, 5.991], [1.897, 8.314, 9.925], [2.141, 4.634, 5.921], [0.182, 6.115, 5.983], [6.127, 3.142, 10.18], [10.441, 2.784, 5.827], [6.279, 2.517, 5.964], [1.749, 6.162, 6.313], [7.219, 9.412, 6.842], [8.988, 1.961, 7.914], [2.109, 10.382, 11.519], [8.626, 1.388, 12.722], [2.459, 2.173, 5.263], [8.832, 9.543, 6.943], [6.858, 1.65, 14.627], [7.872, 9.388, 11.78], [4.608, 3.989, 14.573], [9.065, 7.258, 10.97], [9.32, 8.074, 6.547], [2.61, 7.685, 8.632], [4.846, 8.746, 6.304], [6.202, 2.205, 7.563], [6.778, 5.261, 6.764], [7.704, 0.515, 11.717], [9.443, 6.507, 6.919], [0.163, 1.156, 10.036], [6.162, 0.609, 12.281], [1.699, 2.822, 7.754], [9.465, 6.393, 8.55], [7.808, 2.2, 5.512], [3.699, 5.404, 14.252], [0.279, 6.144, 13.405], [3.26, 8.761, 6.08], [9.103, 4.71, 10.758], [5.09, 1.649, 5.247], [9.194, 1.832, 6.289], [2.742, 1.708, 9.858], [2.553, 8.852, 11.285], [9.324, 9.931, 8.442], [5.957, 6.638, 10.898], [3.969, 6.852, 8.946], [2.619, 8.9, 7.558], [6.53, 4.688, 8.264], [5.863, 9.579, 14.405], [5.757, 0.662, 13.907], [3.077, 2.262, 8.391], [6.088, 8.315, 7.21], [6.265, 6.781, 6.719], [9.8, 6.061, 10.111], [1.474, 2.396, 12.118], [3.602, 1.123, 5.733], [4.248, 1.115, 14.042], [8.343, 5.433, 6.42], [1.749, 6.509, 7.92], [3.944, 4.279, 17.873], [4.218, 8.574, 10.974], [5.746, 3.326, 8.641], [9.294, 0.91, 9.156], [5.085, 7.523, 9.895], [5.972, 8.356, 8.842], [3.092, 10.142, 5.23], [4.138, 3.494, 8.491], [3.534, 5.846, 15.843], [0.281, 7.873, 21.747], [0.33, 9.624, 23.701], [6.687, 9.585, 20.099], [1.696, 9.622, 22.226], [9.11, 0.891, 18.099], [6.647, 2.638, 20.14], [6.945, 2.616, 22.245], [10.449, 7.774, 19.718], [5.533, 0.871, 21.756], [5.229, 4.663, 16.369], [3.754, 8.024, 18.052], [9.536, 4.367, 23.337], [8.537, 9.15, 16.197], [8.388, 9.62, 23.767], [5.23, 4.358, 19.655], [8.991, 7.865, 18.266], [8.056, 4.366, 21.958], [1.327, 0.788, 18.105], [6.945, 6.117, 22.245], [3.131, 9.621, 23.761], [8.39, 6.12, 23.767], [1.696, 2.622, 22.224], [6.61, 0.886, 18.166], [2.678, 9.668, 18.518], [9.662, 6.148, 16.343], [9.415, 5.958, 19.773], [6.948, 9.618, 22.24], [1.433, 9.583, 20.111], [1.435, 2.602, 19.983], [5.575, 2.616, 23.717], [5.529, 4.365, 21.758], [1.694, 6.123, 22.226], [2.811, 7.873, 21.942], [6.648, 6.116, 19.905], [8.059, 7.868, 21.953], [9.535, 7.869, 23.336], [2.557, 2.514, 18.153], [1.093, 8.072, 17.956], [5.53, 7.862, 21.758], [8.389, 2.616, 23.77], [9.537, 0.869, 23.336], [5.575, 6.114, 23.717], [10.176, 7.997, 16.449], [0.279, 4.371, 21.745], [5.205, 0.899, 19.619], [6.491, 4.021, 17.953], [2.018, 2.771, 16.058], [0.332, 2.622, 23.702], [0.017, 0.85, 19.646], [4.578, 6.522, 13.522], [4.278, 4.37, 23.339], [5.574, 9.618, 23.708], [0.037, 4.31, 19.643], [9.41, 9.632, 19.916], [2.813, 0.87, 21.94], [6.536, 6.108, 16.285], [4.278, 7.869, 23.339], [4.169, 6.097, 19.702], [6.417, 8.338, 17.857], [7.914, 2.48, 18.555], [2.809, 4.374, 21.943], [0.331, 6.12, 23.703], [7.937, 9.69, 18.447], [0.284, 0.876, 21.745], [4.279, 0.869, 23.337], [9.367, 2.593, 19.989], [1.412, 6.183, 20.036], [8.062, 0.868, 21.95], [5.266, 7.89, 19.539], [3.132, 2.621, 23.753], [3.132, 6.123, 23.758], [4.141, 9.651, 19.939], [2.663, 6.165, 18.185], [7.046, 4.636, 11.245], [9.147, 4.001, 17.884], [7.982, 5.915, 18.117], [0.65, 4.554, 12.11], [1.276, 4.36, 18.028], [0.016, 4.101, 16.122], [2.474, 4.667, 13.47], [7.678, 7.441, 13.372], [3.811, 0.821, 18.011], [2.153, 7.994, 12.586], [2.828, 2.562, 14.127], [7.389, 3.737, 13.038], [9.268, 2.994, 14.775], [6.785, 8.164, 15.744], [10.106, 8.642, 12.962], [0.839, 5.794, 10.498], [4.099, 2.637, 19.735], [5.691, 8.103, 12.703]]}, "structure_after_r2SCAN": {"cell_angstrom": [10.5, 10.5, 29.0], "elements": "O Si Si O O Si Si O O Si O O O O O O Si Si O O O O O Si O O O O O Si O O Si Si Si O O O O O Si O Si O O Si O Si O O O O O O Si Si Si O Si O Si O O O O O Si Si Si O O O O O O O Hf O O Hf Hf O Hf O Hf O O Hf O O O Hf O O Hf O Hf O O Hf O O O O Hf O O O Hf Hf O O O Hf O Hf O Hf O O O Hf O Hf O Hf O O O Hf O O Hf O O Hf O Hf O O O Hf O O O Lu Lu O Lu Lu O Gd O O O O Lu O O Lu O O O Gd", "tags": "01110110100100100000110011110000010110001101001101000110001101001101100012212112121121211212222111121122221221122221211121122112121112212211212211111111111111111111", "positions_angstrom": [[3.617, 1.126, 7.363], [8.71, 7.979, 12.229], [8.278, 2.436, 13.683], [8.023, 0.939, 10.166], [2.63, 7.328, 5.537], [0.848, 7.582, 13.377], [1.565, 1.276, 10.878], [6.095, 4.151, 5.774], [1.169, 8.116, 14.857], [1.507, 3.139, 6.16], [9.418, 0.23, 5.991], [1.864, 8.315, 9.898], [2.141, 4.634, 5.921], [0.182, 6.115, 5.983], [6.13, 3.165, 10.184], [10.441, 2.784, 5.827], [6.279, 2.517, 5.964], [1.749, 6.162, 6.313], [7.219, 9.412, 6.842], [8.988, 1.961, 7.914], [2.107, 10.359, 11.52], [8.75, 1.213, 12.654], [2.459, 2.173, 5.263], [8.832, 9.543, 6.943], [7.092, 1.656, 14.596], [7.917, 9.274, 11.617], [4.736, 3.936, 14.388], [8.882, 6.928, 11.01], [9.32, 8.074, 6.547], [2.61, 7.685, 8.632], [4.846, 8.746, 6.304], [6.202, 2.205, 7.563], [6.778, 5.261, 6.764], [7.754, 0.402, 11.664], [9.443, 6.507, 6.919], [0.16, 1.142, 10.033], [6.255, 0.499, 12.33], [1.699, 2.822, 7.754], [9.465, 6.393, 8.55], [7.808, 2.2, 5.512], [3.754, 5.318, 14.218], [0.311, 6.065, 13.369], [3.26, 8.761, 6.08], [9.154, 4.473, 10.571], [5.09, 1.649, 5.247], [9.194, 1.832, 6.289], [2.749, 1.663, 9.836], [2.555, 8.842, 11.24], [9.324, 9.931, 8.442], [5.934, 6.636, 10.907], [3.969, 6.852, 8.946], [2.619, 8.9, 7.558], [6.53, 4.688, 8.264], [6.074, 9.546, 14.48], [5.959, 0.62, 13.981], [3.077, 2.262, 8.391], [6.088, 8.315, 7.21], [6.265, 6.781, 6.719], [9.795, 5.902, 10.069], [1.536, 2.37, 12.087], [3.602, 1.123, 5.733], [4.448, 1.06, 14.152], [8.343, 5.433, 6.42], [1.749, 6.509, 7.92], [4.247, 4.09, 17.717], [4.217, 8.604, 10.925], [5.746, 3.326, 8.641], [9.29, 0.909, 9.151], [5.088, 7.523, 9.89], [5.972, 8.356, 8.842], [3.092, 10.142, 5.23], [4.138, 3.494, 8.491], [3.664, 5.678, 15.819], [0.588, 7.71, 21.544], [0.637, 9.461, 23.499], [6.989, 9.433, 19.925], [2.003, 9.459, 22.024], [9.416, 0.74, 17.924], [6.963, 2.489, 19.941], [7.252, 2.452, 22.042], [10.756, 7.607, 19.544], [5.84, 0.707, 21.554], [5.468, 4.488, 16.196], [4.053, 7.856, 17.894], [9.843, 4.204, 23.134], [8.787, 9.034, 16.089], [8.695, 9.457, 23.564], [5.545, 4.188, 19.465], [9.268, 7.716, 18.14], [8.363, 4.202, 21.756], [1.644, 0.622, 17.932], [7.252, 5.954, 22.042], [3.438, 9.457, 23.558], [8.697, 5.957, 23.564], [2.002, 2.458, 22.021], [6.921, 0.732, 17.998], [3.002, 9.514, 18.345], [9.855, 6.076, 16.178], [9.723, 5.788, 19.551], [7.255, 9.454, 22.038], [1.746, 9.42, 19.921], [1.742, 2.446, 19.789], [5.882, 2.453, 23.515], [5.836, 4.202, 21.556], [2.001, 5.959, 22.024], [3.118, 7.71, 21.74], [6.965, 5.934, 19.717], [8.366, 7.704, 21.751], [9.842, 7.706, 23.134], [2.863, 2.351, 17.995], [1.39, 7.89, 17.789], [5.837, 7.698, 21.555], [8.696, 2.452, 23.568], [9.844, 0.706, 23.133], [5.882, 5.951, 23.515], [10.41, 7.901, 16.361], [0.586, 4.208, 21.543], [5.511, 0.744, 19.438], [6.785, 3.856, 17.731], [2.279, 2.614, 15.922], [0.639, 2.459, 23.5], [0.324, 0.694, 19.453], [4.537, 6.505, 13.489], [4.585, 4.207, 23.136], [5.881, 9.455, 23.505], [0.337, 4.154, 19.457], [9.731, 9.482, 19.724], [3.12, 0.707, 21.738], [6.698, 5.969, 16.128], [4.585, 7.706, 23.136], [4.494, 5.923, 19.514], [6.739, 8.148, 17.728], [8.227, 2.331, 18.362], [3.116, 4.211, 21.74], [0.638, 5.957, 23.501], [8.236, 9.547, 18.298], [0.591, 0.712, 21.542], [4.586, 0.706, 23.135], [9.677, 2.445, 19.782], [1.711, 6.025, 19.864], [8.368, 0.705, 21.748], [5.565, 7.726, 19.366], [3.439, 2.458, 23.551], [3.439, 5.96, 23.556], [4.458, 9.494, 19.746], [2.979, 5.996, 18.045], [7.131, 4.65, 11.176], [9.441, 3.861, 17.674], [8.265, 5.77, 17.941], [0.649, 4.461, 12.13], [1.58, 4.231, 17.857], [0.327, 4.063, 15.917], [2.463, 4.585, 13.529], [7.67, 7.429, 13.366], [4.122, 0.673, 17.844], [2.203, 7.911, 12.492], [3.001, 2.466, 14.006], [7.576, 3.64, 12.883], [9.588, 2.975, 14.467], [7.052, 8.031, 15.624], [10.139, 8.502, 12.752], [0.822, 5.739, 10.535], [4.41, 2.473, 19.566], [5.626, 8.134, 12.728]]}, "run_times": ["melt and quench of 2 cells with the learned potential PET-MAD, 64 runs (164 atoms): 4,223 to 5,994 s each on 4 vCPUs (AMD EPYC).", "r²SCAN relaxation in VASP, 128 runs (164 atoms): 2,207 to 19,687 s each on 16 vCPUs (AMD EPYC, Intel Xeon).", "HSE06 single point in VASP, 4 runs (164 atoms): 1,446 to 2,193 s each on 16 vCPUs (AMD EPYC)."]}